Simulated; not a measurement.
{"formula": "Y2MnO2Se2", "space_group": "P-4m2", "property": "infrared spectrum", "method": {"name": "r²SCAN, from the harmonic vibrations at Γ and the Born charges, with those charges from Berry phases, and with the electronic permittivity in HSE06", "program": "dft", "known_error": "In our tests of r²SCAN on 200 measured infrared and Raman lines of 41 crystals, half of the frequencies were within 1.6% and nine in ten within 7%, soft ones worst, but no intensity was compared with a measurement; none of those tests was on a magnet."}, "notes": ["In our tests HSE06's electronic permittivity was 5% below the measured one in MnO, and 7 to 25% below PBEsol+U's in four oxides.", "By symmetry, the optical modes are 2A1, seen in Raman spectra alone; and 4B2 + 6E, seen in both Raman and infrared spectra.", "Only a few kinds of bond are examined in naming a mode's motion, so it may also stretch others.", "The lines are at their harmonic, transverse frequencies. Stability away from Γ wasn't calculated. Intensities are areas, averaged over directions and for a mole of the formula as it's written. A relative one has the largest as 100, and is null where symmetry forbids the line. Brackets give the direction of the field that is absorbed. Only the main shares of the kinetic energy are given.", "The remaining notes are on the crystal's structure and ground state.", "r²SCAN can choose the wrong magnetic order, or give one to a crystal that really has none."], "caution": "The crystal's structure or ground state is in some doubt; see the notes after the results.", "values": {"infrared_active_lines": 10, "strongest_line_cm-1": 381, "its_intensity_km_per_mol": 2640, "total_intensity_km_per_mol": 4779, "highest_polar_longitudinal_frequency_cm-1": 592, "lines": [{"frequency_cm-1": 60, "symmetry": "E (⊥ c)", "relative_intensity": 4, "raman_active": true, "kinetic_energy": "Y 37%, Se 32%, Mn 26%"}, {"frequency_cm-1": 87, "symmetry": "E (⊥ c)", "relative_intensity": 3, "raman_active": true, "kinetic_energy": "Se 86%"}, {"frequency_cm-1": 125, "symmetry": "B2 (∥ c)", "relative_intensity": 5, "raman_active": true, "kinetic_energy": "Y 47%, Se 42%"}, {"frequency_cm-1": 160, "symmetry": "E (⊥ c)", "relative_intensity": 0, "raman_active": true, "kinetic_energy": "Y 98%"}, {"frequency_cm-1": 163, "symmetry": "A1", "relative_intensity": null, "raman_active": true, "kinetic_energy": "Se 96%"}, {"frequency_cm-1": 194, "symmetry": "E (⊥ c)", "relative_intensity": 14, "raman_active": true, "kinetic_energy": "Mn 57%, Se 43%"}, {"frequency_cm-1": 233, "symmetry": "B2 (∥ c)", "relative_intensity": 9, "raman_active": true, "kinetic_energy": "Mn 78%, Se 19%"}, {"frequency_cm-1": 253, "symmetry": "A1", "relative_intensity": null, "raman_active": true, "kinetic_energy": "Y 96%"}, {"frequency_cm-1": 363, "symmetry": "B2 (∥ c)", "relative_intensity": 0, "raman_active": true, "kinetic_energy": "O 100%", "motion": "stretches Y–O"}, {"frequency_cm-1": 381, "symmetry": "E (⊥ c)", "relative_intensity": 100, "raman_active": true, "kinetic_energy": "O 87%", "motion": "stretches Y–O"}, {"frequency_cm-1": 504, "symmetry": "B2 (∥ c)", "relative_intensity": 46, "raman_active": true, "kinetic_energy": "O 87%", "motion": "stretches Y–O"}, {"frequency_cm-1": 537, "symmetry": "E (⊥ c)", "relative_intensity": 0, "raman_active": true, "kinetic_energy": "O 99%", "motion": "stretches Y–O"}]}, "structure": {"cell": {"a": 3.857, "c": 8.95}, "sites": [["Y", "2g", 0, 0.5, 0.3753], ["Mn", "1a", 0, 0, 0], ["O", "1c", 0.5, 0.5, 0.5], ["O", "1d", 0, 0, 0.5], ["Se", "2g", 0, 0.5, 0.8184]], "relaxed_in": "r²SCAN", "starting_structure": "a guess, made by putting other elements into another crystal's structure, and relaxing or resizing it with learned potentials"}, "ground_state": {"method": "r²SCAN", "program": "dft", "energy_above_hull_meV_per_atom": 17, "magnetic_order": "antiferromagnetic"}, "notes_on_the_results": {"notes": ["The Born charges, as means over directions and each element's atoms, are 4.20 for Y, 1.73 for Mn, −2.90 for O and −2.17 for Se. A line's dipole needn't follow from the mean Born charges, since their principal values run from −3.05 to −1.56 for Se.", "The remaining notes are on the crystal's structure and ground state.", "Learned potentials relaxed some other structures of this formula and put them higher, and DFT didn't calculate them, so one may still be lower.", "Without a U, the gap in r²SCAN of a compound with moments on an open d shell can be several times too narrow."]}, "run_times": {"this_property": ["r²SCAN finite-difference Γ-point phonons with their ground state (14 atoms, 75 k-points, spin-polarised): 5.9 min on 16 vCPUs (Intel Xeon).", "r²SCAN single point with Berry-phase polarisation, 13 runs (14 atoms, 6×6×6 k-mesh, spin-polarised): 20 to 93 s each on 16 vCPUs (Intel Xeon), summing to 10 min.", "HSE06 single point (14 atoms, 25 k-points, spin-polarised): 20 s on 16 vCPUs (AMD EPYC).", "HSE06 DFPT permittivity and Born charges with their ground state (14 atoms, 25 k-points, further k-points of its own for the field's response, spin-polarised): 9.0 min on 32 vCPUs (Intel Xeon).", "Together these used 9.2 vCPU-hours."]}}